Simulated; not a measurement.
{"series": "Wet etching by HF, with 3 further water molecules: Si–NH₂, with NH₂ or F on the centre", "what_changes": "the number of F groups on the centre", "about": "These values are gathered from the members' own records, and the series may have further members that aren't given here. A pair of members is compared in the methods that have both. The methods disagree on it if two put it in opposite orders, each by more than any stated margin, and it's otherwise too close to tell if one is within that margin. Signs are counted likewise. A percentage is null where the mean size is within the margin. Agreement between methods doesn't show that they're right.", "quantities": [{"quantity": "the free-energy barrier at 25 °C, in kJ/mol, as the largest rise from the separate reactants, their complex or an intermediate", "methods_and_checks": ["Each cluster is a free molecule, whose name gives the bond that breaks after a dash, or as atoms 1 and 2 of its SMILES, and one step's rate isn't a film's etch rate. The functionals' values are def2-TZVPD single points by PySCF 2.15.1, in SMD water unless another continuum is named, on B3LYP-D4's structures, which a learned potential proposed, and with B3LYP-D4's vibrations. Any CCSD(T) is Psi4 1.11's DLPNO, with MP2's correction to the basis limit and ωB97M-V's solvation. The separate reactants are the cluster alone, and the etchant with its waters, each at 1 mol/L but for water, which is pure. Every method's barrier is along the path whose top is the lowest found by ωB97M-V, though it may start from a minimum beside that path, and every method's highest free energy is on that same path, which needn't be the lowest by the other methods. These calculations missed their check against measurements. ωB97M-V's barriers are 13 kJ/mol (17%) off on average for molecules in water, and order 49 of 53 clearly different pairs rightly, but its differences are about as far off as the measured ones are large. Against films' etch rates it's 27 kJ/mol (30%) off for Si, Ge and their compounds, and 44 (54%) too low for metals' oxides. It orders only 24 of 35 clear pairs of films rightly, and wrongly makes nitride faster than silica in dilute HF, and Ge slower than Si in H₂O₂."], "members": [{"member": "Si(NH₂)₃–NH₂", "note": "Associative.", "ωB97M-V": 16.5, "PBE0-D3(BJ)": 21.1, "r²SCAN-D4": 20.8, "LC-ωPBE-D3(BJ)": 23.4, "CCSD(T)": 17.4, "ωB97M-V in C-PCM": 19.0}, {"member": "Si(NH₂)₂F–NH₂", "note": "Associative.", "ωB97M-V": 23.7, "PBE0-D3(BJ)": 30.4, "r²SCAN-D4": 28.7, "LC-ωPBE-D3(BJ)": 31.8, "CCSD(T)": 25.4, "ωB97M-V in C-PCM": 30.6}, {"member": "Si(NH₂)F₂–NH₂", "note": "Associative.", "ωB97M-V": 52.5, "PBE0-D3(BJ)": 53.3, "r²SCAN-D4": 54.1, "LC-ωPBE-D3(BJ)": 58.3, "CCSD(T)": 52.6, "ωB97M-V in C-PCM": 49.8}, {"member": "SiF₃–NH₂", "note": "Associative. Its record lists a doubt.", "ωB97M-V": 73.0, "PBE0-D3(BJ)": 71.6, "r²SCAN-D4": 67.9, "LC-ωPBE-D3(BJ)": 76.9, "CCSD(T)": 78.0, "ωB97M-V in C-PCM": 75.9}], "agreement": {"margin": 4.0, "all methods": {"on_each_member's_sign": {"agree": 4, "disagree": 0}, "on_each_pair's_order": {"agree": 6, "disagree": 0}}, "PBE0-D3(BJ) against ωB97M-V": {"on_each_member's_sign": {"agree": 4, "disagree": 0}, "on_each_pair's_order": {"agree": 6, "disagree": 0}, "mean_difference": 2.67, "mean_absolute_difference_as_percent_of_the_mean_size": 8.1, "mean_absolute_difference_in_changes_between_members_as_percent_of_their_mean_size": 14.2}, "r²SCAN-D4 against ωB97M-V": {"on_each_member's_sign": {"agree": 4, "disagree": 0}, "on_each_pair's_order": {"agree": 6, "disagree": 0}, "mean_difference": 1.45, "mean_absolute_difference_as_percent_of_the_mean_size": 9.7, "mean_absolute_difference_in_changes_between_members_as_percent_of_their_mean_size": 16.6}, "LC-ωPBE-D3(BJ) against ωB97M-V": {"on_each_member's_sign": {"agree": 4, "disagree": 0}, "on_each_pair's_order": {"agree": 6, "disagree": 0}, "mean_difference": 6.18, "mean_absolute_difference_as_percent_of_the_mean_size": 14.9, "mean_absolute_difference_in_changes_between_members_as_percent_of_their_mean_size": 6.9}, "CCSD(T) against ωB97M-V": {"on_each_member's_sign": {"agree": 4, "disagree": 0}, "on_each_pair's_order": {"agree": 6, "disagree": 0}, "mean_difference": 1.92, "mean_absolute_difference_as_percent_of_the_mean_size": 4.6, "mean_absolute_difference_in_changes_between_members_as_percent_of_their_mean_size": 7.8}, "ωB97M-V in C-PCM against ωB97M-V": {"on_each_member's_sign": {"agree": 4, "disagree": 0}, "on_each_pair's_order": {"agree": 6, "disagree": 0}, "mean_difference": 2.4, "mean_absolute_difference_as_percent_of_the_mean_size": 9.1, "mean_absolute_difference_in_changes_between_members_as_percent_of_their_mean_size": 14.7}}}, {"quantity": "the path's highest free energy above the separate reactants at 25 °C, in kJ/mol", "methods_and_checks": ["Each cluster is a free molecule, whose name gives the bond that breaks after a dash, or as atoms 1 and 2 of its SMILES, and one step's rate isn't a film's etch rate. The functionals' values are def2-TZVPD single points by PySCF 2.15.1, in SMD water unless another continuum is named, on B3LYP-D4's structures, which a learned potential proposed, and with B3LYP-D4's vibrations. Any CCSD(T) is Psi4 1.11's DLPNO, with MP2's correction to the basis limit and ωB97M-V's solvation. The separate reactants are the cluster alone, and the etchant with its waters, each at 1 mol/L but for water, which is pure. Every method's barrier is along the path whose top is the lowest found by ωB97M-V, though it may start from a minimum beside that path, and every method's highest free energy is on that same path, which needn't be the lowest by the other methods. These calculations missed their check against measurements. ωB97M-V's barriers are 13 kJ/mol (17%) off on average for molecules in water, and order 49 of 53 clearly different pairs rightly, but its differences are about as far off as the measured ones are large. Against films' etch rates it's 27 kJ/mol (30%) off for Si, Ge and their compounds, and 44 (54%) too low for metals' oxides. It orders only 24 of 35 clear pairs of films rightly, and wrongly makes nitride faster than silica in dilute HF, and Ge slower than Si in H₂O₂."], "members": [{"member": "Si(NH₂)₃–NH₂", "ωB97M-V": 5.6, "PBE0-D3(BJ)": 9.3, "r²SCAN-D4": 3.0, "LC-ωPBE-D3(BJ)": 5.8, "CCSD(T)": 11.4, "ωB97M-V in C-PCM": 18.0}, {"member": "Si(NH₂)₂F–NH₂", "ωB97M-V": 20.3, "PBE0-D3(BJ)": 21.0, "r²SCAN-D4": 14.6, "LC-ωPBE-D3(BJ)": 19.1, "CCSD(T)": 25.4, "ωB97M-V in C-PCM": 30.6}, {"member": "Si(NH₂)F₂–NH₂", "ωB97M-V": 38.2, "PBE0-D3(BJ)": 34.3, "r²SCAN-D4": 33.3, "LC-ωPBE-D3(BJ)": 40.1, "CCSD(T)": 40.7, "ωB97M-V in C-PCM": 38.3}, {"member": "SiF₃–NH₂", "ωB97M-V": 32.8, "PBE0-D3(BJ)": 32.8, "r²SCAN-D4": 26.6, "LC-ωPBE-D3(BJ)": 35.3, "CCSD(T)": 39.8, "ωB97M-V in C-PCM": 35.9}], "agreement": {"margin": 4.0, "all methods": {"on_each_member's_sign": {"agree": 3, "disagree": 0, "too_close_to_tell": 1}, "on_each_pair's_order": {"agree": 5, "disagree": 0, "too_close_to_tell": 1}}, "PBE0-D3(BJ) against ωB97M-V": {"on_each_member's_sign": {"agree": 4, "disagree": 0}, "on_each_pair's_order": {"agree": 5, "disagree": 0, "too_close_to_tell": 1}, "mean_difference": 0.125, "mean_absolute_difference_as_percent_of_the_mean_size": 8.6, "mean_absolute_difference_in_changes_between_members_as_percent_of_their_mean_size": 21.3}, "r²SCAN-D4 against ωB97M-V": {"on_each_member's_sign": {"agree": 3, "disagree": 0, "too_close_to_tell": 1}, "on_each_pair's_order": {"agree": 6, "disagree": 0}, "mean_difference": -4.85, "mean_absolute_difference_as_percent_of_the_mean_size": 20.0, "mean_absolute_difference_in_changes_between_members_as_percent_of_their_mean_size": 10.5}, "LC-ωPBE-D3(BJ) against ωB97M-V": {"on_each_member's_sign": {"agree": 4, "disagree": 0}, "on_each_pair's_order": {"agree": 6, "disagree": 0}, "mean_difference": 0.85, "mean_absolute_difference_as_percent_of_the_mean_size": 6.0, "mean_absolute_difference_in_changes_between_members_as_percent_of_their_mean_size": 11.6}, "CCSD(T) against ωB97M-V": {"on_each_member's_sign": {"agree": 4, "disagree": 0}, "on_each_pair's_order": {"agree": 5, "disagree": 0, "too_close_to_tell": 1}, "mean_difference": 5.1, "mean_absolute_difference_as_percent_of_the_mean_size": 21.1, "mean_absolute_difference_in_changes_between_members_as_percent_of_their_mean_size": 12.9}, "ωB97M-V in C-PCM against ωB97M-V": {"on_each_member's_sign": {"agree": 4, "disagree": 0}, "on_each_pair's_order": {"agree": 5, "disagree": 0, "too_close_to_tell": 1}, "mean_difference": 6.47, "mean_absolute_difference_as_percent_of_the_mean_size": 26.7, "mean_absolute_difference_in_changes_between_members_as_percent_of_their_mean_size": 40.0}}}, {"quantity": "the free energy of the whole reaction with the neutral reagent, between separate molecules with no explicit water at 25 °C, in kJ/mol", "methods_and_checks": ["Each cluster is a free molecule, whose name gives the bond that breaks after a dash, or as atoms 1 and 2 of its SMILES, and one step's rate isn't a film's etch rate. The functionals' values are def2-TZVPD single points by PySCF 2.15.1, in SMD water unless another continuum is named, on B3LYP-D4's structures, which a learned potential proposed, and with B3LYP-D4's vibrations. Any CCSD(T) is Psi4 1.11's DLPNO, with MP2's correction to the basis limit and ωB97M-V's solvation. The separate reactants are the cluster alone, and the etchant with its waters, each at 1 mol/L but for water, which is pure.", "Against eight measured equilibria, ωB97M-V's net reactions are 28 kJ/mol (109%) too favourable for the four in which HF replaces a borate's OH, and 6 (47%) off on average for the rest.", "Against the NBS tables (Wagman et al., J. Phys. Chem. Ref. Data 11, Suppl. 2, 1982), ωB97M-V in SMD hydrates a lone HF 14 kJ/mol (43%) too weakly, and a water 4 kJ/mol (16%) too strongly, which by itself makes the side with HF too high."], "members": [{"member": "Si(NH₂)₃–NH₂", "ωB97M-V": -97.4, "PBE0-D3(BJ)": -93.3, "r²SCAN-D4": -100.8, "LC-ωPBE-D3(BJ)": -94.6, "CCSD(T)": -95.3, "ωB97M-V in C-PCM": -98.0}, {"member": "Si(NH₂)₂F–NH₂", "ωB97M-V": -84.9, "PBE0-D3(BJ)": -81.5, "r²SCAN-D4": -90.4, "LC-ωPBE-D3(BJ)": -81.0, "CCSD(T)": -86.1, "ωB97M-V in C-PCM": -86.8}, {"member": "Si(NH₂)F₂–NH₂", "ωB97M-V": -63.4, "PBE0-D3(BJ)": -60.2, "r²SCAN-D4": -68.9, "LC-ωPBE-D3(BJ)": -58.2, "CCSD(T)": -66.0, "ωB97M-V in C-PCM": -66.0}, {"member": "SiF₃–NH₂", "ωB97M-V": -42.9, "PBE0-D3(BJ)": -40.0, "r²SCAN-D4": -49.4, "LC-ωPBE-D3(BJ)": -36.7, "CCSD(T)": -47.5, "ωB97M-V in C-PCM": -46.8}], "agreement": {"margin": 4.0, "all methods": {"on_each_member's_sign": {"agree": 4, "disagree": 0}, "on_each_pair's_order": {"agree": 6, "disagree": 0}}, "PBE0-D3(BJ) against ωB97M-V": {"on_each_member's_sign": {"agree": 4, "disagree": 0}, "on_each_pair's_order": {"agree": 6, "disagree": 0}, "mean_difference": 3.4, "mean_absolute_difference_as_percent_of_the_mean_size": 4.7, "mean_absolute_difference_in_changes_between_members_as_percent_of_their_mean_size": 2.1}, "r²SCAN-D4 against ωB97M-V": {"on_each_member's_sign": {"agree": 4, "disagree": 0}, "on_each_pair's_order": {"agree": 6, "disagree": 0}, "mean_difference": -5.22, "mean_absolute_difference_as_percent_of_the_mean_size": 7.2, "mean_absolute_difference_in_changes_between_members_as_percent_of_their_mean_size": 5.0}, "LC-ωPBE-D3(BJ) against ωB97M-V": {"on_each_member's_sign": {"agree": 4, "disagree": 0}, "on_each_pair's_order": {"agree": 6, "disagree": 0}, "mean_difference": 4.53, "mean_absolute_difference_as_percent_of_the_mean_size": 6.3, "mean_absolute_difference_in_changes_between_members_as_percent_of_their_mean_size": 6.2}, "CCSD(T) against ωB97M-V": {"on_each_member's_sign": {"agree": 4, "disagree": 0}, "on_each_pair's_order": {"agree": 6, "disagree": 0}, "mean_difference": -1.57, "mean_absolute_difference_as_percent_of_the_mean_size": 3.6, "mean_absolute_difference_in_changes_between_members_as_percent_of_their_mean_size": 11.6}, "ωB97M-V in C-PCM against ωB97M-V": {"on_each_member's_sign": {"agree": 4, "disagree": 0}, "on_each_pair's_order": {"agree": 6, "disagree": 0}, "mean_difference": -2.25, "mean_absolute_difference_as_percent_of_the_mean_size": 3.1, "mean_absolute_difference_in_changes_between_members_as_percent_of_their_mean_size": 5.7}}}]}